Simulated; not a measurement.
{"series": "Ions by the loss of NHMe2 from MF4(NHMe2), in the gas", "what_changes": "the central atom, M", "about": "These values are gathered from the members' own records, and the series may have further members that aren't given here. A pair of members is compared in the methods that have both. The methods disagree on it if two put it in opposite orders, each by more than any stated margin, and it's otherwise too close to tell if one is within that margin. Signs are counted likewise. A percentage is null where the mean size is within the margin. Agreement between methods doesn't show that they're right.", "quantities": [{"quantity": "the threshold at 0 K of dissociative ionisation, in eV", "methods_and_checks": ["A threshold is the least energy that an electron has to bring for the parts at rest, with no barrier or resonance calculated, and a negative one means that the step gives out energy. Single points in PySCF, in a triple-zeta basis with diffuse functions (quadruple zeta for CCSD(T)), on ωB97X-D3(BJ) structures, with a shared spin–orbit shift and, unless the value is vertical, zero-point energy. A member may never have been made. Each ion has the lowest form that any start reached. Other isomers weren't searched for, and may lie lower. The check that follows covers only the members that are marked as within it. On 16 measured thresholds of dissociative ionisation (of halomethanes, three hydrides and three carbonyls), ωB97M-V is off by a mean of 0.25 eV (2.1%), which passes the limit of 3% that was set beforehand, as do its trends."], "members": [{"member": "e⁻ + TiF4(NHMe2) → TiF4⁺ + HNMe2 + 2 e⁻", "ωB97M-V": 15.33, "PBE0-D3(BJ)": 15.22, "r²SCAN-D4": 15.28, "B2GP-PLYP-D3(BJ)": 15.41}, {"member": "e⁻ + ZrF4(NHMe2) → ZrF4⁺ + HNMe2 + 2 e⁻", "ωB97M-V": 14.95, "PBE0-D3(BJ)": 14.73, "r²SCAN-D4": 14.58, "B2GP-PLYP-D3(BJ)": 15.24}, {"member": "e⁻ + HfF4(NHMe2) → HfF4⁺ + HNMe2 + 2 e⁻", "ωB97M-V": 15.25, "PBE0-D3(BJ)": 15.01, "r²SCAN-D4": 14.91, "B2GP-PLYP-D3(BJ)": 15.53}, {"member": "e⁻ + SiF4(NHMe2) → SiF4⁺ + HNMe2 + 2 e⁻", "note": "ωB97M-V is 0.41 eV from CCSD(T) for this value, so the main value is unsure.", "ωB97M-V": 15.67, "PBE0-D3(BJ)": 15.48, "r²SCAN-D4": 15.29, "B2GP-PLYP-D3(BJ)": 15.87, "CCSD(T)": 16.08}, {"member": "e⁻ + GeF4(NHMe2) → GeF4⁺ + HNMe2 + 2 e⁻", "ωB97M-V": 15.68, "PBE0-D3(BJ)": 15.48, "r²SCAN-D4": 15.34, "B2GP-PLYP-D3(BJ)": 15.92}, {"member": "e⁻ + SnF4(NHMe2) → SnF4⁺ + HNMe2 + 2 e⁻", "ωB97M-V": 15.47, "PBE0-D3(BJ)": 15.25, "r²SCAN-D4": 15.12, "B2GP-PLYP-D3(BJ)": 15.73}], "agreement": {"margin": 0.05, "all methods": {"on_each_member's_sign": {"agree": 6, "disagree": 0}, "on_each_pair's_order": {"agree": 11, "disagree": 2, "too_close_to_tell": 2}}, "PBE0-D3(BJ) against ωB97M-V": {"on_each_member's_sign": {"agree": 6, "disagree": 0}, "on_each_pair's_order": {"agree": 13, "disagree": 0, "too_close_to_tell": 2}, "mean_difference": -0.197, "mean_absolute_difference_as_percent_of_the_mean_size": 1.3, "mean_absolute_difference_in_changes_between_members_as_percent_of_their_mean_size": 15.0}, "r²SCAN-D4 against ωB97M-V": {"on_each_member's_sign": {"agree": 6, "disagree": 0}, "on_each_pair's_order": {"agree": 12, "disagree": 1, "too_close_to_tell": 2}, "mean_difference": -0.305, "mean_absolute_difference_as_percent_of_the_mean_size": 2.0, "mean_absolute_difference_in_changes_between_members_as_percent_of_their_mean_size": 34.7}, "B2GP-PLYP-D3(BJ) against ωB97M-V": {"on_each_member's_sign": {"agree": 6, "disagree": 0}, "on_each_pair's_order": {"agree": 13, "disagree": 1, "too_close_to_tell": 1}, "mean_difference": 0.225, "mean_absolute_difference_as_percent_of_the_mean_size": 1.5, "mean_absolute_difference_in_changes_between_members_as_percent_of_their_mean_size": 25.9}}}, {"quantity": "the threshold at 0 K of dissociative attachment, with the electron on what remains, in eV", "methods_and_checks": ["A threshold is the least energy that an electron has to bring for the parts at rest, with no barrier or resonance calculated, and a negative one means that the step gives out energy. Single points in PySCF, in a triple-zeta basis with diffuse functions (quadruple zeta for CCSD(T)), on ωB97X-D3(BJ) structures, with a shared spin–orbit shift and, unless the value is vertical, zero-point energy. A member may never have been made. Each ion has the lowest form that any start reached. Other isomers weren't searched for, and may lie lower. Thresholds of attachment aren't checked against measurements."], "members": [{"member": "e⁻ + TiF4(NHMe2) → TiF4⁻ + HNMe2", "ωB97M-V": -0.81, "PBE0-D3(BJ)": -0.65, "r²SCAN-D4": -0.18, "B2GP-PLYP-D3(BJ)": -0.62}, {"member": "e⁻ + ZrF4(NHMe2) → ZrF4⁻ + HNMe2", "ωB97M-V": 0.59, "PBE0-D3(BJ)": 0.53, "r²SCAN-D4": 0.54, "B2GP-PLYP-D3(BJ)": 0.66}, {"member": "e⁻ + HfF4(NHMe2) → HfF4⁻ + HNMe2", "ωB97M-V": 0.84, "PBE0-D3(BJ)": 0.73, "r²SCAN-D4": 0.76, "B2GP-PLYP-D3(BJ)": 0.88}, {"member": "e⁻ + SiF4(NHMe2) → SiF4⁻ + HNMe2", "ωB97M-V": 0.91, "PBE0-D3(BJ)": 0.76, "r²SCAN-D4": 0.78, "B2GP-PLYP-D3(BJ)": 0.92, "CCSD(T)": 1.02}, {"member": "e⁻ + GeF4(NHMe2) → GeF4⁻ + HNMe2", "ωB97M-V": -0.51, "PBE0-D3(BJ)": -0.54, "r²SCAN-D4": -0.52, "B2GP-PLYP-D3(BJ)": -0.38}, {"member": "e⁻ + SnF4(NHMe2) → SnF4⁻ + HNMe2", "ωB97M-V": -1.03, "PBE0-D3(BJ)": -1.08, "r²SCAN-D4": -1.05, "B2GP-PLYP-D3(BJ)": -0.97}], "agreement": {"margin": 0.05, "all methods": {"on_each_member's_sign": {"agree": 6, "disagree": 0}, "on_each_pair's_order": {"agree": 13, "disagree": 1, "too_close_to_tell": 1}}, "PBE0-D3(BJ) against ωB97M-V": {"on_each_member's_sign": {"agree": 6, "disagree": 0}, "on_each_pair's_order": {"agree": 14, "disagree": 0, "too_close_to_tell": 1}, "mean_difference": -0.04, "mean_absolute_difference_as_percent_of_the_mean_size": 11.9, "mean_absolute_difference_in_changes_between_members_as_percent_of_their_mean_size": 11.4}, "r²SCAN-D4 against ωB97M-V": {"on_each_member's_sign": {"agree": 6, "disagree": 0}, "on_each_pair's_order": {"agree": 13, "disagree": 1, "too_close_to_tell": 1}, "mean_difference": 0.0567, "mean_absolute_difference_as_percent_of_the_mean_size": 19.6, "mean_absolute_difference_in_changes_between_members_as_percent_of_their_mean_size": 25.7}, "B2GP-PLYP-D3(BJ) against ωB97M-V": {"on_each_member's_sign": {"agree": 6, "disagree": 0}, "on_each_pair's_order": {"agree": 14, "disagree": 0, "too_close_to_tell": 1}, "mean_difference": 0.0833, "mean_absolute_difference_as_percent_of_the_mean_size": 10.7, "mean_absolute_difference_in_changes_between_members_as_percent_of_their_mean_size": 7.5}}}]}